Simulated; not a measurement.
{"formula": "SrAl2Sn2", "space_group": "I4/mmm", "property": "optical response and colour of a metal", "method": {"name": "r²SCAN", "program": "dft", "known_error": "In our tests on 21 metals, its reflectance near 633 nm missed the measured one by 4 percentage points in the median, but by 19 to 28 in copper, TiN and AuAl₂, and in an earlier test by 38 in VN."}, "notes": ["The spectrum is that of independent particles, without local fields or spin–orbit coupling. The free electrons' damping isn't calculated, but taken as 0.1 eV. The transitions between bands are smeared by 0.1 eV, and their lifetimes, which would smooth peaks and dips, are left out.", "A reflectance is a flat surface's at normal incidence, and the colour is that of its mirror reflection in daylight. They and ε are means over polarisations. The film is free-standing and has that mean ε, and the sunlight is AM1.5G. The sphere is far smaller than the wavelength, and a value for a range is a mean over photon energy.", "The lowest plasmon is taken as the first energy at which ε₁ rises through zero with an ε₂ under 2, or under 5 if that zero is sharp. The strongest peak of energy loss can lie far higher. Over 8 eV ε₁ often grazes zero, so the plasmon can be many eV wide, and another zero could have counted. Its energy hasn't been tested against measurement."], "caution": "The crystal's structure or ground state is in some doubt; see the notes after the results.", "values": {"unscreened_plasma_energy_of_free_electrons_eV": 3.57, "least_unscreened_plasma_energy_over_polarisations_eV": 3.48, "polarisation_of_plasmon_and_onset": "none, as they are those of the mean ε", "lowest_plasmon_eV": 12.55, "interband_onset_eV": null, "reflectance_percent": {"450 nm": 62, "550 nm": 60, "633 nm": 52, "650 nm": 51}, "permittivity_at_633_nm": {"ε1": 20, "ε2": 22}, "interband_ε2": {"0.5 eV": 9.6, "0.75 eV": 17, "1 eV": 15, "1.25 eV": 17, "1.5 eV": 18, "2 eV": 24, "3 eV": 26, "5 eV": 4.3}, "colour_CIELAB": {"L*": 81, "a*": -3, "b*": -3, "C*": 4}, "sunlight_absorbed_by_an_opaque_piece_percent": 47, "daylight_through_a_10_nm_film_percent": 13, "width_of_hyperbolic_range_eV": 0.0, "absorption_of_a_small_sphere_in_water_um2_per_um3": {"400 to 700 nm": 7.6, "700 to 1350 nm": 3.9}, "mean_interband_ε2_from_800_to_2500_nm": 16}, "structure": {"cell": {"a": 4.385, "c": 13.998}, "sites": [["Sr", "2a", 0, 0, 0], ["Al", "4d", 0, 0.5, 0.25], ["Sn", "4e", 0, 0, 0.3731]], "relaxed_in": "r²SCAN", "starting_structure": "a guess, made by putting other elements into a known structure and scaling its cell"}, "ground_state": {"method": "r²SCAN", "program": "dft", "energy_above_hull_meV_per_atom": 119, "magnetic_order": "none"}, "notes_on_the_results": {"notes": ["The free electrons' plasma energy is 3.57 eV (3.5 across c and 3.7 along c). The mean ε₁ first rises through zero at 0.62 eV, but with an ε₂ of 19 that is too damped to count as a plasmon. The lowest zero that is sharp, or has little loss, is the plasmon at 12.55 eV.", "Up to 8 eV, the mean ε₂ of the transitions between bands has a local peak of 35 at 2.3 eV. It is already over 1 at 0.3 eV, the lowest energy that is looked at, so no onset is given. A clear window, in which it stays under 1 just above the plasmon, is looked for only where the plasmon lies under 5 eV.", "At 633 nm, depending on the polarisation, it reflects 49% across c and 59% along c, a contrast of 9 points by the unrounded values.", "Between 0.5 and 5 eV, a small sphere of it in water absorbs with its most prominent peak at 1.36 eV, where its cross-section for each volume is 4.4 μm² per μm³ and ε is 10 + 13i for the polarisation that absorbs most. By 5 eV that cross-section has risen further, to 62. The sphere's plasmon needs ε₁ near −3.5 and a small ε₂.", "From 2.20 eV to 2.86 eV, ε₁ is negative for one polarisation and positive for another. But to count as hyperbolic it has to be larger in size than ε₂ in both, and no such range is 0.05 eV wide. Within that stretch it comes nearest at 2.56 eV, where ε is 6.1 + 32i across c and −5.4 + 29i along c.", "The remaining notes are on the crystal's structure and ground state.", "Another structure of this formula, one built by analogy with a form of SrAl₂Ge₂, in space group P-3m1, lies 73 meV per atom below the crystal."]}, "run_times": {"this_property": ["r²SCAN single point with independent-particle optics (5 atoms, 512 k-points, 66 bands, k·p interpolation between the k-points): 47 s on 4 vCPUs (AMD EPYC)."]}}